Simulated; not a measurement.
{"formula": "C6H13FO5", "space_group": "P2_1", "property": "relaxed structure and formation energy", "method": {"name": "r²SCAN+rVV10", "program": "dft", "known_error": "On molecular and organic crystals with hydrogen in our tests, none with a Hubbard U, it put 14 formation energies 0.1 eV per atom below their measured enthalpies, and made volumes 5% too small, on average. Its competing phases and elements may have used any of our builds. Put on one zero, their energies agreed within 0.13 meV per atom in nine of ten, but about one magnetic run in fifty ended in another state."}, "notes": ["The hull is built from a list of measured and predicted phases of these elements, in the same method. Most of those were relaxed by a learned potential and then loosely by DFT, which in a few left the potential's cell as it was.", "The formation energy leaves out zero-point energy, which matters with so much hydrogen.", "The cohesive energy is relative to free atoms, and not to free molecules.", "An organic compound can lie far above the hull and still keep, since its bonds change only over high barriers.", "The groups are judged by their atoms' distances, and leave out bonds to metals.", "A label such as C1 counts that element's sites, in the structure's order.", "The formation energy is relative to graphite, H₂ molecules, O₂ molecules and F₂ molecules.", "Our list of phases has no other structure of this formula, so none was compared.", "In a crystal of molecules, the gap in r²SCAN+rVV10 was typically 35 to 45% narrower than by G₀W₀ in our tests."], "structure": {"cell": {"a": 4.695, "b": 8.439, "c": 9.722, "beta": 103.85}, "sites": [["C", "2a", 0.0328, 0, 0.4296], ["C", "2a", 0.1589, 0.0239, 0.3026], ["C", "2a", 0.1592, 0.9606, 0.6954], ["C", "2a", 0.2783, 0.9697, 0.5625], ["C", "2a", 0.2859, 0.9061, 0.9592], ["C", "2a", 0.4026, 0.9279, 0.8277], ["H", "2a", 0.0002, 0.863, 0.6824], ["H", "2a", 0.087, 0.6069, 0.5541], ["H", "2a", 0.1382, 0.5878, 0.2405], ["H", "2a", 0.0929, 0.2806, 0.6317], ["H", "2a", 0.1045, 0.8217, 0.9384], ["H", "2a", 0.2046, 0.0191, 0.9901], ["H", "2a", 0.2508, 0.9155, 0.2697], ["H", "2a", 0.3237, 0.1178, 0.3208], ["H", "2a", 0.3455, 0.4209, 0.8919], ["H", "2a", 0.4336, 0.0694, 0.575], ["H", "2a", 0.4283, 0.3434, 0.5028], ["H", "2a", 0.4698, 0.6515, 0.1284], ["H", "2a", 0.4844, 0.3192, 0.1897], ["O", "2a", 0.0176, 0.1069, 0.7085], ["O", "2a", 0.1771, 0.375, 0.5968], ["O", "2a", 0.3815, 0.5505, 0.1479], ["O", "2a", 0.4228, 0.8247, 0.5515], ["O", "2a", 0.495, 0.3419, 0.9268], ["F", "2a", 0.0704, 0.5725, 0.8137]], "relaxed_in": "r²SCAN+rVV10", "before_relaxation": {"source": "a measured one from the Crystallography Open Database", "space_group": "P2_1", "cell": {"a": 4.797, "b": 8.596, "c": 9.819, "beta": 103.23}, "sites": [["C", "2a", 0.0383, 0, 0.431], ["C", "2a", 0.1618, 0.0227, 0.3047], ["C", "2a", 0.1651, 0.9609, 0.6953], ["C", "2a", 0.2775, 0.9704, 0.5617], ["C", "2a", 0.2912, 0.9047, 0.9549], ["C", "2a", 0.4041, 0.9297, 0.8248], ["H", "2a", 0.0256, 0.8744, 0.6874], ["H", "2a", 0.0631, 0.5962, 0.554], ["H", "2a", 0.0943, 0.5963, 0.2436], ["H", "2a", 0.0976, 0.2963, 0.6169], ["H", "2a", 0.135, 0.8288, 0.9341], ["H", "2a", 0.2182, 0.0028, 0.982], ["H", "2a", 0.2509, 0.927, 0.2827], ["H", "2a", 0.305, 0.1052, 0.3226], ["H", "2a", 0.3696, 0.4137, 0.9149], ["H", "2a", 0.4174, 0.0568, 0.5703], ["H", "2a", 0.4434, 0.3476, 0.4847], ["H", "2a", 0.4579, 0.6282, 0.1221], ["H", "2a", 0.4965, 0.3354, 0.1918], ["O", "2a", 0.0254, 0.1055, 0.7086], ["O", "2a", 0.1674, 0.375, 0.5922], ["O", "2a", 0.3879, 0.5529, 0.1522], ["O", "2a", 0.4194, 0.8274, 0.5498], ["O", "2a", 0.493, 0.3427, 0.9332], ["F", "2a", 0.0608, 0.5687, 0.8105]]}}, "values": {"formation_energy_eV_per_atom": -0.614, "energy_above_hull_meV_per_atom": 197, "cohesive_energy_eV_per_atom": 4.28, "band_gap_eV": 5.92, "gap_is_direct": false, "least_direct_gap_eV": 5.94, "density_g_per_cm3": 1.64, "volume_Å3_per_atom": 7.48, "magnetic_order": "none", "covalent_groups_of_non_metals_per_formula_unit": {"C6H13FO5": 1}, "dimensions_of_bonding": 0, "is_polar": true, "nearest_neighbours_Å": {"H–O": 0.97, "C–H": 1.09, "C–F": 1.42}, "neighbours": {"C1, C3, C4 and C6": "1 H at 1.09 to 1.10 Å, 1 O at 1.42 to 1.43 Å and 2 C at 1.51 to 1.53 Å", "C2": "2 H at 1.09 Å (110° apart), 1 F at 1.42 Å and 1 C at 1.51 Å (F–C–C 109°)", "C5": "2 H at 1.09 and 1.10 Å (108° apart), 1 O at 1.43 Å and 1 C at 1.52 Å (O–C–C 111°)", "H1, H2, H5, H6, H7, H8, H10 and H13": "1 C at 1.09 to 1.10 Å", "H3, H4, H11 and H12": "1 O at 0.98 to 0.99 Å, facing 1 O at 1.64 to 1.72 Å (O–H···O 161 to 179°)", "H9": "1 O at 0.97 Å, facing 1 F at 1.85 Å (O–H···F 176°)", "O1, O2, O3, O4 and O5": "1 H at 0.97 to 0.99 Å and 1 C at 1.42 to 1.43 Å", "F": "1 C at 1.42 Å"}, "lowest_mixture_of_other_formulas": [{"formula": "H2O", "space_group": "R-3", "share_of_atoms": 0.48, "formation_energy_eV_per_atom": -1.067, "structure_is_from": "the Materials Project"}, {"formula": "C", "share_of_atoms": 0.22}, {"formula": "(H3O)F", "space_group": "Pnma", "share_of_atoms": 0.2, "formation_energy_eV_per_atom": -1.363, "structure_is_from": "the Materials Project"}, {"formula": "CH4", "space_group": "I-43m", "share_of_atoms": 0.1, "formation_energy_eV_per_atom": -0.258, "structure_is_from": "the Materials Project"}], "energy_above_that_mixture_meV_per_atom": 197}, "measured": ["Measured at 150 K: a = 4.797 Å, b = 8.596 Å, c = 9.819 Å and β = 103.23° (Jenkinson et al., Acta Crystallographica E, 2010; COD 2226214). The relaxed volume is 5.1% smaller. In the measured cell, the relaxed fractional coordinates put every atom but H within 0.07 Å of its measured place, and every H within 0.24 Å. A measured place of H is often rough, above all where it was found with X-rays, which hardly see H and put it too near the atom that it is bonded to.", "Measured: volume 7.88 Å³/atom (150 K, diffraction)."], "notes_on_the_results": {"notes": ["DFT reaches this structure both by itself and after a learned potential has taken the relaxation's first steps. No distortion of lower symmetry was looked for, except any that an order of spins or orbitals brings, so the crystal may be unstable against one.", "Its volume ends 5% smaller than in the measured structure from which it began. The calculation leaves out thermal and zero-point expansion.", "The strongest bonds, judged by their lengths, form separate C₆H₁₃O₅F groups, and the shortest contact between those is H–O at 1.64 Å. Between atoms other than H it is O–O at 2.63 Å.", "The relaxed crystal is itself among the listed phases, and the Materials Project or the COD lists a sample in its space group.", "No moments survive from a start with parallel spins.", "The band gap is indirect, from Γ to the zone-boundary point k = (0, 0, 0.5). The least direct gap lies at a point near k = (0.06, 0, −0.22). Here k is in the reciprocal axes of the conventional cell."]}, "run_times": {"relaxation_and_ground_state": ["The learned potential PET-MAD, first guess at the structure, which DFT may not use (50 atoms): 35 s on 4 vCPUs (AMD EPYC).", "r²SCAN+rVV10 single point, 2 runs (50 atoms, 24 k-points, spin-polarised): 11 to 16 s each on 16 vCPUs.", "r²SCAN+rVV10 relaxation, 4 runs (50 atoms): from 16 s (16 k-points, 9 steps) to 55 s (24 k-points, 10 steps) on 16 vCPUs (Intel Xeon), summing to 1.9 min.", "r²SCAN+rVV10 single point with band energies, 3 runs (50 atoms, 36 k-points): from 6 s (bands at 10 k-points) to 27 s (bands at 67 k-points) on 16 vCPUs, summing to 47 s.", "Together these used 52 vCPU-minutes."]}}